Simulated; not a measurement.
{"formula": "BiGaCrO6", "space_group": "P4_2nm", "property": "phonon spectrum", "method": {"name": "harmonic phonons by finite displacements in r²SCAN", "program": "The DFT code for the forces and phonopy 4.13 for the interpolation, with our own scripts for the force constants and sums", "known_error": "In our tests of r²SCAN on magnetic insulators, mostly with a U, the highest optical frequency at Γ, without any longitudinal shift, was typically 1% from the measured one and at worst 35% (17 crystals), and the entropy, which lacks the spins' part, up to 22% too low (4)."}, "notes": ["The force constants are from frozen waves at 6 distinct wavevectors, on a superlattice that is at least 9 Å across.", "The LO–TO splitting is from Born charges and ε∞ found by perturbation theory with PBEsol+U, on the crystal as relaxed in PBEsol+U, with a U of 2.8 eV on Cr, so the longitudinal modes and the highest frequency are less sure than the rest.", "On a superlattice under 10 Å across the displacements may be off by 5% or more, since it has few of the long waves on which they rest.", "The sums over the modes are given whether or not the crystal survives to each temperature, and leave out anharmonicity, thermal expansion and the spins' part.", "An instability between the calculated wavevectors could be missed, as could a weak one to a uniform strain.", "The Debye temperature is that of a Debye spectrum with the same mean frequency, and can lie far from the usual one, which rests on the sound waves.", "The dispersion's lines are in the reciprocal axes of the conventional cell, and run from Γ up to the wave that doubles the primitive cell. A point with * is interpolated, which is least sure for the lowest branches, and can make a real mode imaginary. At ζ = 0 the longitudinal modes have their shift for that direction. On a superlattice under 10 Å across, a low mode with * can be off by half or more, as one was in our test of HfVGe.", "The vibrations are calculated without spin–orbit coupling, which can shift them with such heavy atoms.", "The remaining notes are on the crystal's structure and ground state.", "r²SCAN can choose the wrong magnetic order, or give one to a crystal that really has none."], "caution": "Some of these results are doubtful; see the notes after them.", "structure": {"cell": {"a": 4.605, "c": 9.289}, "sites": [["Bi", "2a", 0, 0, 0], ["Ga", "2a", 0, 0, 0.3336], ["Cr", "2a", 0, 0, 0.668], ["O", "4c", 0.1806, 0.1806, 0.5037], ["O", "4c", 0.1982, 0.1982, 0.8202], ["O", "4c", 0.209, 0.209, 0.1752]], "relaxed_in": "r²SCAN", "starting_structure": "a calculated one from the Alexandria database"}, "values": {"has_imaginary_modes": false, "highest_frequency_cm-1": 738, "optical_frequencies_at_gamma_cm-1": [71, 71, 126, 138, 143, 143, 170, 170, 204, 204, 211, 232, 243, 244, 255, 255, 273, 273, 289, 289, 299, 326, 326, 327, 327, 364, 364, 375, 399, 417, 440, 440, 468, 468, 513, 516, 516, 526, 526, 527, 552, 556, 571, 582, 582, 586, 627, 655, 690, 704, 734], "frequencies_at_zone_boundary_cm-1": {"Z": [38, 38, 59, 59, 122, 122, 133, 133, 159, 159, 186, 186, 189, 189, 211, 211, 257, 257, 275, 275, 288, 288, 293, 293, 321, 321, 329, 329, 388, 388, 390, 390, 425, 425, 466, 466, 517, 517, 518, 518, 524, 524, 552, 552, 578, 578, 583, 583, 622, 622, 670, 670, 725, 725], "M": [66, 66, 86, 86, 117, 117, 151, 151, 176, 176, 193, 193, 233, 233, 235, 235, 251, 251, 255, 255, 274, 274, 312, 312, 315, 315, 343, 343, 361, 361, 391, 391, 426, 426, 450, 450, 486, 486, 494, 494, 498, 498, 532, 532, 547, 547, 595, 595, 664, 664, 681, 681, 734, 734], "A": [67, 67, 87, 87, 137, 137, 140, 151, 167, 167, 207, 207, 222, 224, 231, 235, 241, 241, 255, 255, 270, 278, 310, 314, 315, 315, 344, 344, 351, 352, 403, 403, 437, 437, 437, 462, 479, 482, 482, 494, 494, 505, 537, 537, 545, 545, 595, 595, 658, 666, 678, 687, 730, 738], "X": [91, 91, 105, 105, 137, 137, 164, 164, 171, 171, 181, 181, 216, 216, 226, 226, 249, 249, 271, 271, 274, 274, 315, 315, 327, 327, 340, 340, 356, 356, 378, 378, 443, 443, 462, 462, 468, 468, 498, 498, 523, 523, 541, 541, 578, 578, 602, 602, 659, 659, 672, 672, 725, 725], "R": [103, 103, 111, 111, 138, 138, 159, 159, 171, 171, 199, 199, 203, 203, 222, 222, 253, 253, 263, 263, 271, 271, 304, 304, 321, 321, 335, 335, 372, 372, 406, 406, 447, 447, 450, 450, 464, 464, 492, 492, 524, 524, 552, 552, 578, 578, 595, 595, 650, 650, 686, 686, 720, 720]}, "dispersion_cm-1": {"(ζ, 0, 0)": {"ζ = 0": [0, 0, 0, 71, 73, 126, 138, 143, 145, 170, 186, 204, 211, 232, 239, 243, 244, 255, 257, 273, 274, 289, 299, 319, 326, 327, 327, 353, 364, 375, 387, 399, 417, 440, 465, 468, 468, 513, 515, 516, 526, 527, 543, 552, 556, 571, 582, 586, 627, 655, 666, 690, 704, 734], "ζ = 1/4*": [53, 75, 84, 96, 109, 118, 151, 152, 153, 174, 178, 205, 206, 215, 236, 240, 242, 260, 265, 268, 285, 297, 300, 312, 322, 325, 334, 349, 358, 363, 383, 390, 435, 445, 463, 468, 474, 486, 486, 515, 525, 525, 537, 545, 567, 585, 585, 610, 635, 653, 664, 690, 712, 733], "ζ = 1/2": [91, 91, 105, 105, 137, 137, 164, 164, 171, 171, 181, 181, 216, 216, 226, 226, 249, 249, 271, 271, 274, 274, 315, 315, 327, 327, 340, 340, 356, 356, 378, 378, 443, 443, 462, 462, 468, 468, 498, 498, 523, 523, 541, 541, 578, 578, 602, 602, 659, 659, 672, 672, 725, 725]}, "(ζ, ζ, 0)": {"ζ = 0": [0, 0, 0, 71, 73, 126, 138, 143, 145, 170, 186, 204, 211, 232, 239, 243, 244, 255, 257, 273, 274, 289, 299, 319, 326, 327, 327, 353, 364, 375, 387, 399, 417, 440, 465, 468, 468, 513, 515, 516, 526, 527, 543, 552, 556, 571, 582, 586, 627, 655, 666, 690, 704, 734], "ζ = 1/4*": [60, 75, 80, 102, 117, 134, 152, 163, 174, 175, 186, 187, 203, 222, 223, 237, 246, 256, 263, 272, 273, 289, 305, 312, 324, 326, 337, 345, 356, 374, 376, 388, 432, 442, 452, 462, 477, 483, 488, 514, 523, 528, 533, 534, 553, 571, 587, 602, 653, 658, 669, 692, 717, 735], "ζ = 1/2": [66, 66, 86, 86, 117, 117, 151, 151, 176, 176, 193, 193, 233, 233, 235, 235, 251, 251, 255, 255, 274, 274, 312, 312, 315, 315, 343, 343, 361, 361, 391, 391, 426, 426, 450, 450, 486, 486, 494, 494, 498, 498, 532, 532, 547, 547, 595, 595, 664, 664, 681, 681, 734, 734]}, "(0, 0, ζ)": {"ζ = 0": [0, 0, 0, 71, 71, 126, 138, 143, 143, 170, 170, 204, 204, 211, 232, 243, 245, 255, 255, 273, 273, 289, 289, 299, 326, 326, 327, 335, 364, 364, 375, 399, 440, 440, 468, 468, 513, 515, 515, 519, 526, 526, 552, 554, 571, 582, 582, 586, 606, 627, 655, 692, 706, 734], "ζ = 1/4*": [23, 23, 66, 67, 67, 135, 137, 137, 143, 176, 176, 189, 199, 199, 214, 233, 255, 255, 264, 276, 276, 287, 287, 312, 316, 323, 323, 335, 375, 375, 381, 397, 434, 434, 467, 467, 515, 517, 517, 519, 525, 525, 552, 553, 573, 583, 583, 584, 612, 626, 659, 683, 715, 732], "ζ = 1/2": [38, 38, 59, 59, 122, 122, 133, 133, 159, 159, 186, 186, 189, 189, 211, 211, 257, 257, 275, 275, 288, 288, 293, 293, 321, 321, 329, 329, 388, 388, 390, 390, 425, 425, 466, 466, 517, 517, 518, 518, 524, 524, 552, 552, 578, 578, 583, 583, 622, 622, 670, 670, 725, 725]}}, "density_of_states": {"bin_width_cm-1": 40, "percent_of_modes": [0, 2, 6, 6, 8, 7, 10, 7, 7, 5, 4, 7, 7, 7, 6, 1, 5, 3, 3]}, "mean_frequency_cm-1": 368, "mean_frequency_by_element_cm-1": {"Bi": 150, "Ga": 215, "Cr": 317, "O": 438}, "debye_temperature_of_the_mean_frequency_K": 705, "widest_gap_cm-1": 12, "branch_groups": [{"branches": 52, "range_cm-1": [0, 692], "kinetic_energy_percent": {"O": 65, "Bi": 12, "Cr": 12, "Ga": 12}}, {"branches": 2, "range_cm-1": [704, 738], "kinetic_energy_percent": {"O": 98}}], "zero_point_energy_meV_per_atom": 68.4, "vibrational_free_energy_meV_per_atom": {"50 K": 68, "100 K": 67, "200 K": 59, "298 K": 44, "600 K": -38, "1000 K": -201}, "vibrational_entropy_J_per_K_mol_atoms": {"50 K": 0.9, "100 K": 3.9, "200 K": 11.3, "298 K": 18.1, "600 K": 33.0, "1000 K": 45.1}, "isochoric_heat_capacity_J_per_K_mol_atoms": {"50 K": 2.2, "100 K": 7.0, "200 K": 14.7, "298 K": 18.9, "600 K": 23.1, "1000 K": 24.2}, "isochoric_specific_heat_at_298_K_J_per_g_K": 0.398, "mean_on_site_force_constant_N_per_m": {"Bi": 416, "Ga": 227, "Cr": 359, "O": 206}, "rms_displacement_along_one_axis_at_298_K_Å": {"Bi": 0.059, "Ga": 0.065, "Cr": 0.059, "O": 0.076}, "rms_displacement_along_one_axis_at_0_K_Å": {"Bi": 0.027, "Ga": 0.037, "Cr": 0.036, "O": 0.054}, "rms_displacement_by_axis_at_298_K_Å": {"Bi": {"c": 0.052, "perpendicular to c": 0.062}, "Ga": {"c": 0.057, "perpendicular to c": 0.068}, "Cr": {"c": 0.053, "perpendicular to c": 0.061}, "O": {"c": 0.068, "perpendicular to c": 0.08}}}, "ground_state": {"method": "r²SCAN", "program": "dft", "energy_above_hull_meV_per_atom": 157, "magnetic_order": "antiferromagnetic"}, "notes_on_the_results": {"notes": ["Those differ slightly, which adds to the error of any difference between the runs, and can by itself fail a check.", "The optical frequencies at Γ are without the shift of the longitudinal modes, which takes none above the highest.", "The zone's boundary is listed only where a wave doubles the cell. The softest mode there has 61% of its kinetic energy on Bi, 16% on O and 14% on Ga, and moves the atoms mostly perpendicular to c. Bi moves furthest.", "The forces are those of its calculated antiferromagnetic order at 0 K.", "The remaining notes are on the crystal's structure and ground state.", "The ground state's band edges weren't searched for again with spin–orbit coupling, so its gap with that may be too wide.", "Without a U, the gap in r²SCAN of a compound with moments on an open d shell can be several times too narrow."]}, "run_times": {"this_property": ["r²SCAN single point, 66 runs (spin-polarised): from 73 s (36 atoms, 256 k-points) to 21 min (72 atoms, 128 k-points) on 16 vCPUs, summing to 9.3 h.", "r²SCAN single point, 8 runs (72 atoms, 128 k-points, spin-polarised): 46 min to 1.7 h each on 16 vCPUs, summing to 9.3 h.", "PBEsol+U single point, 2 runs (36 atoms, 32 k-points, spin-polarised): 21 to 27 s each on 4 vCPUs (AMD EPYC).", "PBEsol+U single point, 2 runs (36 atoms, spin-polarised): 11 s (100 k-points) and 12 s (128 k-points) on 16 vCPUs (AMD EPYC).", "PBEsol+U search for the lowest filling of the orbitals (36 atoms, 9 k-points, spin-polarised, light settings): 2.8 min on 4 vCPUs (Intel Xeon).", "PBEsol+U relaxation (36 atoms, 75 k-points, spin-polarised, 6 steps): 22 s on 16 vCPUs (AMD EPYC).", "PBEsol+U single point with band energies, 3 runs (36 atoms, 100 k-points, spin-polarised): from 25 s (bands at 22 k-points) to 34 s (bands at 34 k-points) on 16 vCPUs (AMD EPYC), summing to 84 s.", "PBEsol+U DFPT permittivity and Born charges with their ground state (36 atoms, 75 k-points, further k-points of its own for the field's response, spin-polarised): 62 s on 16 vCPUs (AMD EPYC).", "phonopy, phonon spectrum and thermal properties from given force constants (18 atoms): 2 s on 4 vCPUs (AMD EPYC).", "phonopy, phonon density of states from given force constants (18 atoms): 2 s on 4 vCPUs (AMD EPYC).", "phonopy, phonon dispersion from given force constants (18 atoms): 2 s on 4 vCPUs (AMD EPYC).", "Together these used 298 vCPU-hours."]}}